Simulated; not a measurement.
{"formula": "U6O11", "space_group": "Cm", "property": "refractive index and optical absorption", "method": {"name": "r²SCAN+U by independent particles, moved to HSE06's gap, without excitons, local fields, phonons or spin–orbit coupling", "program": "dft", "known_error": "We have no test on magnets, and in our tests on 54 other crystals with direct gaps over 1.2 eV, it missed the refractive index measured below the gap by 3% on average."}, "notes": ["In a magnet one shift for all transitions is crude, and those within an ion's own shell, which colour many such crystals, are missing. With uranium, spin–orbit coupling could lower the edge by anything from almost nothing to about 1.2 eV, and no value from this spectrum is corrected for that. If p, d or f levels of uranium form a band edge, spin–orbit coupling mixes them, which can brighten a weak or forbidden transition, though not one that parity forbids, and can shrink the spread between polarisations. r²SCAN+U misplaces the f levels of uranium, so the transitions from or to them are unreliable.", "Spin–orbit coupling, which is left out, splits a partly filled f shell, and may change the gap and this spectrum markedly.", "The onsets share the error of HSE06's gap. We have no test on such magnets, and in our tests on four magnetic dioxides of actinides HSE06 missed the measured gap by 0.3 eV on average.", "Coordinates of k are in the reciprocal axes of the conventional cell.", "The remaining notes are on the crystal's structure and ground state.", "The ground state's moments on uranium are the spins alone, without the orbital moments that spin–orbit coupling brings. The real moments on uranium, and their order, may be quite different, or they may vanish.", "In our tests on UO₂, CeO₂ and CeF₃, the gap in r²SCAN+U was about 1 to 3 eV too narrow (against the measured gaps in Chen and Kaltsoyannis, J. Phys. Chem. C 126, 11426, 2022; Lukens et al., Chemical Science, 2023; and Itoh et al., Journal of Luminescence, 2009).", "r²SCAN+U can choose the wrong magnetic order, or give one to a crystal that really has none."], "caution": "Some of these results are doubtful; see the notes after them.", "values": {"refractive_index_at_long_wavelengths": 3.13, "electronic_permittivity": 9.78, "refractive_index_at_589_nm": 2.06, "refractive_index_at_589_nm_by_polarisation": {"at 31° from c": 1.72, "along b": 2.18, "at 11° from a": 2.39}, "birefringence_at_long_wavelengths": 1.342, "birefringence_at_589_nm": 0.664, "abbe_number": null, "onset_of_direct_absorption_at_1_per_μm_eV": 0.71, "onset_above_band_gap_eV": 0.08, "onset_of_direct_absorption_at_10_per_μm_eV": 0.71, "direct_absorption_at_589_nm_per_μm": 16, "efficiency_of_an_ideal_solar_cell_0.5_μm_thick_by_direct_absorption_percent": 19.9}, "structure": {"cell": {"a": 6.842, "b": 11.691, "c": 6.712, "beta": 110}, "sites": [["U", "2a", 0, 0, 0], ["U", "2a", 0.4808, 0, 0.4784], ["U", "4b", 0.0026, 0.1772, 0.4826], ["U", "4b", 0.4995, 0.1637, 0.9808], ["O", "2a", 0.0942, 0, 0.3599], ["O", "2a", 0.3665, 0, 0.1026], ["O", "2a", 0.6402, 0, 0.8523], ["O", "4b", 0.1006, 0.1625, 0.8339], ["O", "4b", 0.1471, 0.3524, 0.3856], ["O", "4b", 0.3641, 0.1614, 0.5942], ["O", "4b", 0.3798, 0.3173, 0.1207]], "relaxed_in": "r²SCAN+U (U = 1 eV on uranium)", "starting_structure": "a calculated one from the Materials Project"}, "ground_state": {"method": "r²SCAN+U", "program": "dft", "energy_above_hull_meV_per_atom": 32, "magnetic_order": "ferromagnetic"}, "notes_on_the_results": {"notes": ["Every transition is moved up by 0.35 eV, which makes the least direct gap 0.71 eV, as in HSE06. The band gap in HSE06 is 0.63 eV, and without phonons nothing is absorbed between the two.", "The transition across r²SCAN+U's least direct gap, at a point near k = (0.5, 0.5, −0.17), is weak: its Kane energy 2|p|²/m is 0.08 eV, as a mean over polarisations. No transition at that point up to 3.0 eV higher has a mean Kane energy of 1 eV. But absorption is strong just above that gap, so the transition across the least direct gap doesn't describe the edge.", "Some polarisation reaches 1 per μm at 0.71 eV, and at 0.89 eV all of them do, a spread of 0.17 eV. The first polarisation lies along b and the last at 30° from c, 90° apart.", "Up to 8 eV, the mean ε₂, smoothed by 0.1 eV, has peaks of 12 at 0.8 eV and 5.5 at 1.4 eV.", "Light of 589 nm lies above the direct gap, so the index there is the real part of a complex one, which we haven't tested and which can change fast with the wavelength. The mean index doesn't rise from 656 nm to 486, where it is 2.36 and 2.02, so it has no Abbe number.", "Sunlight (AM1.5G) offers 61.2 mA/cm² above the band gap of 0.63 eV, of which a film 500 nm thick on a mirror, with no reflection at its front, absorbs 59.8 by direct transitions. With only the radiative loss of a perfect absorber with that gap, a film's efficiency would be 19.9%.", "Where absorption is strong near so narrow a direct gap, a small error in that gap changes the index greatly, even at long wavelengths. So the index, the permittivity and any birefringence may be far off.", "The remaining notes are on the crystal's structure and ground state.", "The lowest calculated mixture of competing phases rests on the fitted energy of U, with which that metal's compounds can be off by 1 eV for each of its atoms. Alloys and other metal-rich compounds of U are left out in r²SCAN+U, and one of them might lower the mixture."]}, "run_times": {"this_property": ["HSE06 single point with band energies, 2 runs (17 atoms, 3×3×3 k-mesh, bands at 8 k-points, spin-polarised): 29 to 88 min each on 16 vCPUs (Intel Xeon).", "PBEsol+U single point, 2 runs (17 atoms, 12 k-points, spin-polarised): 61 s to 5.8 min each on 4 vCPUs (Intel Xeon).", "PBEsol+U search for the lowest filling of the orbitals (17 atoms, 12 k-points, spin-polarised, light settings): 21 min on 4 vCPUs (Intel Xeon).", "r²SCAN+U single point with independent-particle optics, 2 runs (17 atoms, 192 k-points, spin-polarised): 7.4 min (1 k-point for the optics, 93 empty bands) and 48 min (126 empty bands, k·p interpolation between the k-points) on 16 vCPUs (Intel Xeon).", "Together these used 48 vCPU-hours."]}}